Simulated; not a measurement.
{"formula": "CuFeIrO6", "space_group": "P-31c", "property": "relaxed structure and formation energy", "method": {"name": "r²SCAN+U (U = 2.5 eV on Fe)", "program": "Our DFT code, and our DFT code for spin–orbit coupling, in r²SCAN's locally collinear form", "known_error": "On oxides and halides with a U in our tests, it missed measured formation enthalpies by 0.03 eV per atom and volumes by 1% on average. Its competing phases and elements may have used any of our builds. Put on one zero, their energies agreed within 0.13 meV per atom in nine of ten, but about one magnetic run in fifty ended in another state."}, "notes": ["A learned potential took the relaxation's first steps, and DFT finished it. No distortion of lower symmetry was looked for, except any that an order of spins or orbitals brings, so the crystal may be unstable against one.", "The values with spin–orbit coupling rest on a further run, with no atom moved and the spins started along c. All the others leave it out. In our tests on six compounds, our DFT code and VASP differed by 0.01 eV per atom on average in the coupling's effect on the formation energy.", "The hull is built from a list of measured and predicted phases of these elements, in the same method. Most of those were relaxed by a learned potential and then loosely by DFT, which in a few left the potential's cell as it was.", "The energies of the metals with a U, and of O₂, F₂ and Cl₂, each have a shift that is fitted to measured formation enthalpies.", "The states at the Fermi level are averaged over about 0.1 eV.", "The formation energy is relative to fcc Cu, Fe's fitted energy, fcc Ir and O₂'s fitted energy.", "Our list of phases has no other structure of this formula, so none was compared.", "r²SCAN binds monovalent Cu in oxides too weakly against divalent Cu and the metal, by about 0.1 eV for each Cu atom in our test against measurement. So it makes Cu₂O unstable against CuO and Cu, though the real one is stable.", "The magnetic orders were compared without spin–orbit coupling, which is strong on Ir, and can change which is lowest.", "r²SCAN+U can choose the wrong magnetic order, or give one to a crystal that really has none."], "caution": "Some of these results are doubtful; see the notes after them.", "structure": {"cell": {"a": 4.974, "c": 8.605}, "sites": [["Cu", "2b", 0, 0, 0], ["Fe", "2c", "1/3", "2/3", 0.25], ["Ir", "2d", "2/3", "1/3", 0.25], ["O", "12i", 0.0062, 0.3472, 0.6275]], "relaxed_in": "r²SCAN+U (U = 2.5 eV on Fe)", "before_relaxation": {"source": "a calculated one from the Alexandria database", "space_group": "P-31c", "cell": {"a": 5.065, "c": 8.652}, "sites": [["Cu", "2b", 0, 0, 0], ["Fe", "2c", "1/3", "2/3", 0.25], ["Ir", "2d", "2/3", "1/3", 0.25], ["O", "12i", 0.0083, 0.3528, 0.6272]]}}, "values": {"formation_energy_eV_per_atom": -0.909, "energy_above_hull_meV_per_atom": 130, "band_gap_eV": 0.0, "states_at_fermi_level_per_eV_per_atom": 0.31, "unenhanced_sommerfeld_coefficient_mJ_per_K2_per_mol_of_atoms": 0.72, "density_g_per_cm3": 7.34, "volume_Å3_per_atom": 10.24, "magnetic_order": "ferrimagnetic", "kind_of_order_is_decided_in_this_method": true, "net_moment_μB_per_formula_unit": 5.74, "formation_energy_with_spin_orbit_eV_per_atom": -0.921, "band_gap_with_spin_orbit_eV": 0.0, "states_at_fermi_level_with_spin_orbit_per_eV_per_atom": 0.44, "dimensions_of_bonding": 3, "is_polar": false, "nearest_neighbours_Å": {"Ir–O": 1.92, "Fe–O": 1.96, "Cu–O": 2.03}, "neighbours": {"Cu": "6 O at 2.03 Å [CuO₆ octahedron, angles 86 to 94°]", "Fe": "6 O at 1.96 Å [FeO₆ octahedron, angles 84 to 94°]", "Ir": "6 O at 1.92 Å [IrO₆ octahedron, angles 86 to 93°]", "O": "1 Ir at 1.92 Å, 1 Fe at 1.96 Å and 1 Cu at 2.03 Å"}, "shortest_distances_of_other_pairs_Å": {"Fe–Ir": 2.87, "Cu–Fe": 3.59, "Cu–Ir": 3.59}, "lowest_mixture_of_other_formulas": [{"formula": "CuIr2O6", "space_group": "P4_2/mnm", "share_of_atoms": 0.5, "formation_energy_eV_per_atom": -0.938, "structure_is_by_analogy": true}, {"formula": "Fe2O3", "space_group": "R-3c", "share_of_atoms": 0.278, "formation_energy_eV_per_atom": -1.703, "structure_is_from": "the Materials Project"}, {"formula": "Cu3O4", "space_group": "P2_1/c", "share_of_atoms": 0.13, "formation_energy_eV_per_atom": -0.753, "structure_is_by_analogy": true}, {"formula": "O2", "share_of_atoms": 0.093}], "energy_above_that_mixture_meV_per_atom": 130}, "notes_on_the_results": {"notes": ["Through its 6 O, Cu shares corners with 6 Fe and 6 Ir. Through its 6 O, Fe shares edges with 3 Ir, and corners with 6 Cu. Through its 6 O, Ir shares edges with 3 Fe, and corners with 6 Cu.", "Occupations of the d shells' natural orbitals, out of 1 for each spin, with U = 2.5 eV on Fe: Fe, majority 1.00 × 3, 0.95 × 2 and minority 0.28 × 2, 0.12 × 2, 0.11.", "The electrons with a U may settle in several states, and this is the lowest that a search found in this cell.", "The crystal comes out as a metal with its U, which suits insulators: a U favours moments, and an order of charges or orbitals that would open a gap can be missed.", "That build's U acts on slightly different orbitals, and its runs started from the ground state's moments, but not from its filling of the orbitals. Of the runs with and without the coupling, our DFT code warned, as it usually does for a metal with a U, that a state with another order of spins, orbitals or charges may be lower and have a gap.", "With spin–orbit coupling, Ir's spin density can point many ways within each atom, and r²SCAN has no unique form for that. The run with it takes the locally collinear form, which follows the spin's direction at each point. The gap and Ir's spin can depend strongly on that choice, and on the code. The projected form, which is our DFT code's default and takes only the spin along one axis, tends to give narrower gaps, and the multicollinear form wider ones. None is known to be the most accurate. We haven't tested this form's energies or densities of states against another code."]}, "run_times": {"relaxation_and_ground_state": ["The learned potential PET-OMat, first guess at the structure, which DFT may not use (18 atoms): 8 s on 4 vCPUs (AMD EPYC).", "Our DFT code, r²SCAN+U single point, 2 runs (18 atoms, spin-polarised): 59 s (196 k-points, light settings) and 3.1 min (75 k-points) on 4 vCPUs (AMD EPYC).", "Our DFT code, r²SCAN+U single point, 2 runs (36 atoms, 96 k-points, spin-polarised, light settings): 56 to 63 s each on 16 vCPUs (AMD EPYC).", "Our DFT code, r²SCAN+U search for the lowest filling of the orbitals, 2 runs (18 atoms, 18 k-points, spin-polarised, light settings): 14 s each on 4 vCPUs (AMD EPYC).", "Our DFT code, r²SCAN+U single point, 10 runs (18 atoms): from 10 s (48 k-points, spin-polarised, light settings) to 25 s (192 k-points, spin-polarised, light settings) on 4 vCPUs (AMD EPYC), summing to 3.0 min.", "Our DFT code, r²SCAN+U single point, 14 runs (spin-polarised): from 10 s (18 atoms, 144 k-points, light settings) to 2.7 min (36 atoms, 300 k-points) on 16 vCPUs (AMD EPYC), summing to 8.8 min.", "Our DFT code, r²SCAN+U relaxation, 4 runs (spin-polarised): from 25 s (18 atoms, 320 k-points, 6 steps) to 2.2 min (36 atoms, 108 k-points, 8 steps) on 16 vCPUs (AMD EPYC), summing to 4.6 min.", "Our DFT code, r²SCAN+U single point with band energies (18 atoms, 600 k-points, bands at 151 k-points, spin-polarised): 27 s on 16 vCPUs (AMD EPYC).", "Our DFT code, r²SCAN+U single point (18 atoms, 144 k-points, with the density of states on a finer mesh, spin-polarised): 2.5 min on 4 vCPUs (Intel Xeon).", "Our DFT code, r²SCAN+U+SOC single point (18 atoms, 144 k-points, with the density of states on a finer mesh): 27 min on 4 vCPUs (Intel Xeon).", "Together these used 6.7 vCPU-hours."]}}